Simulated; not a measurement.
{"formula": "Cs3Sr2I2Cl5", "space_group": "I4/mmm", "property": "effective masses", "method": {"name": "r²SCAN+rVV10 without spin–orbit coupling or phonons, as the bare bands' conductivity masses, averaged over each edge's carriers at 300 K", "program": "The DFT code and BoltzTraP2 26.3.1", "known_error": "We have no test on bands as narrow as its holes', whose masses depend strongly on the functional, and whose real carriers often hop as small polarons, while in our tests the electrons' masses of 12 semiconductors were 8% off HSE06's."}, "notes": ["A carrier's mass is the harmonic mean over directions.", "The distance to the next band is the least at one k-point, among the states within 0.1 eV of the edge.", "Spin–orbit coupling on its heavy atoms can change the masses markedly.", "Spin–orbit coupling splits a degenerate valence top, and can make the holes' density-of-states mass lighter.", "Values are capped at 50 mₑ. A heavier mass is only rough, and the interpolation's noise can make it far too light.", "The remaining notes are on the crystal's structure and ground state.", "The gap of a halide in r²SCAN+rVV10 is typically 25 to 35% too narrow, by our tests.", "With spin–orbit coupling a gap in r²SCAN+rVV10 is usually too narrow, so it needn't be nearer the real one than the gap without."], "values": {"electron_mass_mₑ": 0.38, "electron_masses_by_direction_mₑ": {"in the ab plane": 0.38, "along c": 0.39}, "electron_density_of_states_mass_mₑ": 0.37, "effective_density_of_conduction_states_at_300_K_per_cm3": 5.8e+18, "conduction_bottom_at": "Γ", "distance_to_the_next_conduction_band_eV": 0.35, "hole_mass_mₑ": 3.4, "hole_masses_by_direction_mₑ": {"in the ab plane": 2.3, "along c": "over 50"}, "hole_density_of_states_mass_mₑ": 8.5, "effective_density_of_valence_states_at_300_K_per_cm3": 6.2e+20, "valence_top_at": "Γ", "distance_to_the_next_valence_band_eV": 0.0}, "structure": {"cell": {"a": 5.622, "c": 30.171}, "sites": [["Cs", "2a", 0, 0, 0], ["Cs", "4e", 0, 0, 0.1737], ["Sr", "4e", 0, 0, 0.4065], ["I", "4e", 0, 0, 0.2996], ["Cl", "2b", 0, 0, 0.5], ["Cl", "8g", 0, 0.5, 0.0897]], "relaxed_in": "r²SCAN+rVV10", "starting_structure": "a calculated one from the Alexandria database"}, "ground_state": {"method": "r²SCAN+rVV10", "program": "dft", "energy_above_hull_meV_per_atom": 33, "magnetic_order": "none"}, "notes_on_the_results": {"notes": ["Holes, whose edge lies at Γ: 2.27 mₑ in the ab plane and 970 along c, with a harmonic mean of 3.40. Their density-of-states mass, with all bands and valleys, is 8.46 mₑ. Two bands meet at the edge, to within 5 meV."]}, "run_times": {"this_property": ["r²SCAN+rVV10 single point with band energies, 2 runs (12 atoms, 25 k-points): 9 s (bands at 1 k-point) and 17 s (bands at 21 k-points) on 4 vCPUs (Intel Xeon).", "r²SCAN+rVV10 single point with band energies, 5 runs (12 atoms, 25 k-points): from 9 s (bands at 27 k-points) to 44 s (bands at 109 k-points) on 16 vCPUs (Intel Xeon), summing to 2.6 min.", "BoltzTraP2, band interpolation and Boltzmann transport (12 atoms, 8 bands, 380 irreducible k-points): 6 s on 4 vCPUs (AMD EPYC).", "Together these used 45 vCPU-minutes."]}}